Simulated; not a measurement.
{"formula": "C14H10CuN2O11Sr", "space_group": "P-1", "property": "relaxed structure and formation energy", "method": {"name": "r²SCAN+rVV10", "program": "dft", "known_error": "On molecular and organic crystals with hydrogen in our tests, none with a Hubbard U, it put 14 formation energies 0.1 eV per atom below their measured enthalpies, and made volumes 5% too small, on average. Its competing phases and elements may have used any of our builds. Put on one zero, their energies agreed within 0.13 meV per atom in nine of ten, but about one magnetic run in fifty ended in another state."}, "notes": ["The hull is built from a list of measured and predicted phases of these elements, in the same method. Most of those were relaxed by a learned potential and then loosely by DFT, which in a few left the potential's cell as it was.", "In our tests the cohesive energies of 22 transition metals missed by 0.4 eV per atom on average, and a compound carries its elements' errors in proportion.", "The formation energy leaves out zero-point energy, which matters with so much hydrogen.", "An organic compound can lie far above the hull and still keep, since its bonds change only over high barriers.", "The groups are judged by their atoms' distances, and leave out bonds to metals.", "A label such as C1 counts that element's sites, in the structure's order.", "Our list of phases has no other structure of this formula, so none was compared.", "r²SCAN binds monovalent Cu in oxides too weakly against divalent Cu and the metal, by about 0.1 eV for each Cu atom in our test against measurement. So it makes Cu₂O unstable against CuO and Cu, though the real one is stable.", "Without a U, the gap in r²SCAN+rVV10 of a compound with moments on an open d shell can be several times too narrow.", "r²SCAN+rVV10 can choose the wrong magnetic order, or give one to a crystal that really has none."], "structure": {"cell": {"a": 9.048, "b": 9.585, "c": 10.177, "alpha": 107.39, "beta": 91.42, "gamma": 116.31}, "sites": [["Sr", "2i", 0.0841, 0.3993, 0.1186], ["Cu", "2i", 0.3298, 0.1754, 0.8084], ["C", "2i", 0.0149, 0.7606, 0.1934], ["C", "2i", 0.086, 0.7819, 0.4426], ["C", "2i", 0.0923, 0.8588, 0.3448], ["C", "2i", 0.1493, 0.8263, 0.7034], ["C", "2i", 0.1532, 0.8831, 0.5811], ["C", "2i", 0.1643, 0.0302, 0.3874], ["C", "2i", 0.2291, 0.123, 0.5278], ["C", "2i", 0.2945, 0.3022, 0.5901], ["C", "2i", 0.2964, 0.3968, 0.5095], ["C", "2i", 0.3525, 0.5652, 0.5743], ["C", "2i", 0.3633, 0.6736, 0.4886], ["C", "2i", 0.3937, 0.5282, 0.7937], ["C", "2i", 0.4033, 0.6316, 0.7189], ["C", "2i", 0.441, 0.5993, 0.9509], ["O", "2i", 0.0018, 0.3835, 0.8554], ["O", "2i", 0.0299, 0.1716, 0.8765], ["O", "2i", 0.0719, 0.6767, 0.6864], ["O", "2i", 0.156, 0.1708, 0.1443], ["O", "2i", 0.225, 0.944, 0.8214], ["O", "2i", 0.2431, 0.7721, 0.9836], ["O", "2i", 0.3018, 0.6017, 0.3587], ["O", "2i", 0.352, 0.5281, 0.0242], ["O", "2i", 0.4206, 0.2648, 0.0027], ["O", "2i", 0.4355, 0.8265, 0.5516], ["O", "2i", 0.4327, 0.8541, 0.248], ["N", "2i", 0.2228, 0.0474, 0.6194], ["N", "2i", 0.3416, 0.3658, 0.7312], ["H", "2i", 0.029, 0.6484, 0.4135], ["H", "2i", 0.0819, 0.052, 0.1188], ["H", "2i", 0.1684, 0.0898, 0.3118], ["H", "2i", 0.2481, 0.1833, 0.0927], ["H", "2i", 0.2553, 0.3411, 0.3969], ["H", "2i", 0.2745, 0.8648, 0.9504], ["H", "2i", 0.3101, 0.8119, 0.0762], ["H", "2i", 0.3813, 0.7715, 0.2944], ["H", "2i", 0.4473, 0.7623, 0.7744], ["H", "2i", 0.4712, 0.9621, 0.3214]], "relaxed_in": "r²SCAN+rVV10", "before_relaxation": {"source": "a measured one from the Crystallography Open Database", "space_group": "P-1", "cell": {"a": 9.207, "b": 9.62, "c": 10.219, "alpha": 107.79, "beta": 91.86, "gamma": 115.39}, "sites": [["Sr", "2i", 0.0902, 0.4012, 0.1184], ["Cu", "2i", 0.3293, 0.1745, 0.8105], ["C", "2i", 0.0078, 0.7541, 0.1951], ["C", "2i", 0.082, 0.7795, 0.4453], ["C", "2i", 0.0873, 0.8536, 0.3468], ["C", "2i", 0.1484, 0.8294, 0.7078], ["C", "2i", 0.1505, 0.8811, 0.583], ["C", "2i", 0.1599, 0.024, 0.3876], ["C", "2i", 0.2272, 0.118, 0.5273], ["C", "2i", 0.2942, 0.2979, 0.5889], ["C", "2i", 0.2966, 0.3909, 0.5079], ["C", "2i", 0.3516, 0.5583, 0.5715], ["C", "2i", 0.3609, 0.6651, 0.4853], ["C", "2i", 0.3931, 0.5255, 0.7922], ["C", "2i", 0.4008, 0.6259, 0.7162], ["C", "2i", 0.4404, 0.5983, 0.9503], ["O", "2i", 0.0027, 0.3872, 0.8548], ["O", "2i", 0.0438, 0.1811, 0.872], ["O", "2i", 0.0673, 0.6813, 0.6921], ["O", "2i", 0.1562, 0.1672, 0.1396], ["O", "2i", 0.2277, 0.9469, 0.8235], ["O", "2i", 0.2314, 0.7779, 0.9917], ["O", "2i", 0.2992, 0.592, 0.3559], ["O", "2i", 0.3527, 0.5312, 0.0232], ["O", "2i", 0.4234, 0.2681, 0.0044], ["O", "2i", 0.4315, 0.8167, 0.548], ["O", "2i", 0.4374, 0.8587, 0.2532], ["N", "2i", 0.2218, 0.0455, 0.6201], ["N", "2i", 0.342, 0.3626, 0.7304], ["H", "2i", 0.0329, 0.6632, 0.4188], ["H", "2i", 0.099, 0.068, 0.117], ["H", "2i", 0.1631, 0.075, 0.3207], ["H", "2i", 0.234, 0.181, 0.099], ["H", "2i", 0.2607, 0.34, 0.4093], ["H", "2i", 0.267, 0.849, 0.951], ["H", "2i", 0.295, 0.819, 0.069], ["H", "2i", 0.398, 0.794, 0.293], ["H", "2i", 0.4397, 0.7405, 0.7634], ["H", "2i", 0.478, 0.952, 0.314]]}}, "values": {"formation_energy_eV_per_atom": -0.765, "energy_above_hull_meV_per_atom": 158, "cohesive_energy_eV_per_atom": 5.34, "band_gap_eV": 1.87, "gap_is_direct": false, "least_direct_gap_eV": 1.88, "density_g_per_cm3": 2.39, "volume_Å3_per_atom": 9.51, "magnetic_order": "antiferromagnetic", "kind_of_order_is_decided_in_this_method": true, "net_moment_μB_per_formula_unit": 0.0, "covalent_groups_of_non_metals_per_formula_unit": {"C14H4N2O8": 1, "H2O": 3}, "dimensions_of_bonding": 3, "is_polar": false, "nearest_neighbours_Å": {"O–H": 0.97, "C–H": 1.08, "C–O": 1.23, "C–N": 1.33, "C–C": 1.38, "Cu–N": 1.89, "Sr–O": 2.48}, "neighbours": {"Sr": "8 O at 2.48 to 2.70 Å [1 more O at 3.49 Å]", "Cu": "2 N at 1.89 and 2.16 Å and 3 O (1 at 1.90, 1 at 2.04 and 1 at 2.35 Å) [distorted CuN₂O₃ square pyramid; 1 more O at 2.80 Å]", "C1, C4, C11 and C14": "2 O at 1.23 to 1.28 Å (124 to 126° apart) and 1 C at 1.50 to 1.52 Å", "C2, C6, C9 and C13": "1 H at 1.08 Å and 2 C at 1.38 to 1.39 Å (C–C–C 117 to 120°)", "C3 and C10": "3 C at 1.39 to 1.52 Å", "C5, C7, C8 and C12": "1 N at 1.33 to 1.35 Å and 2 C at 1.38 to 1.50 Å", "O1": "1 C at 1.26 Å and 2 Sr at 2.48 and 2.70 Å", "O2, O3, O7 and O8": "1 C at 1.23 to 1.27 Å and 1 Sr at 2.55 to 2.67 Å", "O4 and O6": "2 H at 0.97 to 0.98 Å (107 to 109° apart) and 1 Sr at 2.62 to 2.66 Å", "O5 and O9": "1 C at 1.28 Å and 1 Cu at 1.90 to 2.04 Å (C–O–Cu 114 to 119°)", "O10": "1 C at 1.25 Å", "O11": "2 H at 0.98 and 0.99 Å (106° apart) and 1 Cu at 2.35 Å", "N1": "2 C at 1.33 Å (122° apart) and 1 Cu at 1.89 Å", "N2": "2 C at 1.34 and 1.35 Å (117° apart) and 1 Cu at 2.16 Å", "H1, H3, H5 and H9": "1 C at 1.08 Å", "H2, H4, H6, H7, H8 and H10": "1 O at 0.97 to 0.99 Å, facing 1 O at 1.79 to 1.94 Å (O–H···O 147 to 173°)"}, "shortest_distances_of_other_pairs_Å": {"Sr–C": 2.99}, "lowest_mixture_of_other_formulas": [{"formula": "NH4HCO3", "space_group": "Pccn", "share_of_atoms": 0.513, "formation_energy_eV_per_atom": -0.965, "structure_is_from": "the Materials Project"}, {"formula": "C", "share_of_atoms": 0.256}, {"formula": "SrCO3", "space_group": "Pnma", "share_of_atoms": 0.128, "formation_energy_eV_per_atom": -2.512, "structure_is_from": "the Materials Project"}, {"formula": "CO2", "space_group": "Pa-3", "share_of_atoms": 0.077, "formation_energy_eV_per_atom": -1.384, "structure_is_from": "the Materials Project"}, {"formula": "Cu", "share_of_atoms": 0.026}], "energy_above_that_mixture_meV_per_atom": 158}, "measured": ["Measured at 153 K: a = 9.207 Å, b = 9.620 Å, c = 10.219 Å, α = 107.79°, β = 91.86° and γ = 115.39° (Kelly et al., CrystEngComm, 2008; COD 7201600). The relaxed volume is 2.9% smaller. In the measured cell, the relaxed fractional coordinates put every atom but H within 0.16 Å of its measured place, and every H within 0.21 Å. A measured place of H is often rough, above all where it was found with X-rays, which hardly see H and put it too near the atom that it is bonded to."], "notes_on_the_results": {"notes": ["DFT reaches this structure both by itself and after a learned potential has taken the relaxation's first steps. No distortion of lower symmetry was looked for, except any that an order of spins or orbitals brings, so the crystal may be unstable against one.", "Through its 8 O, Sr shares an edge with 1 Sr. Through its 3 O and 2 N, Cu shares no corner. That count leaves out C.", "The formation energy is relative to fcc Sr (ferromagnetic in r²SCAN+rVV10, unlike the real metal; the moments lower that metal by about 8 meV per Sr atom), fcc Cu, graphite, O₂ molecules, N₂ molecules and H₂ molecules.", "The band gap is indirect, from the zone-boundary point k = (0, 0, 0.5) to the zone-boundary point k = (0, 0.5, −0.5). The least direct gap lies at the zone-boundary point k = (0, 0, 0.5). Here k is in the reciprocal axes of the conventional cell."]}, "run_times": {"relaxation_and_ground_state": ["The learned potential PET-MAD, first guess at the structure, which DFT may not use (78 atoms): 80 s on 4 vCPUs (AMD EPYC).", "r²SCAN+rVV10 single point, 25 runs: from 11 s (78 atoms, 8 k-points, light settings) to 92 s (78 atoms, 60 k-points, spin-polarised) on 16 vCPUs, summing to 11 min.", "r²SCAN+rVV10 relaxation, 2 runs (78 atoms, spin-polarised): 38 s (8 k-points, 9 steps) and 68 s (18 k-points, 10 steps) on 16 vCPUs (AMD EPYC).", "r²SCAN+rVV10 single point with band energies, 2 runs (78 atoms, 60 k-points, spin-polarised): 2.2 min (bands at 29 k-points) and 3.2 min (bands at 69 k-points) on 16 vCPUs (AMD EPYC).", "Together these used 5.0 vCPU-hours."]}}